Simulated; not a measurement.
{"formula": "V4GeC2", "space_group": "Cmcm", "property": "Bader charges", "method": {"name": "r²SCAN, with Bader's analysis of the density", "program": "our DFT code", "known_error": "In our tests on over 100 crystals, our DFT code's and VASP's mean charges of an element differed by 0.01 e in the median, and by about 0.3 e at most, in perchlorates, where our DFT code's match a calculation with all the electrons."}, "notes": ["Sites are numbered by element in the order of the structure's list, and are given only where an element's atoms differ by 0.05 e or more.", "A Bader charge is not an oxidation state: in a salt it's usually smaller, and in an alloy it also counts how the atoms share the space.", "Our own script averages the atoms' charges, and gives any maximum of the density on a bond between two like atoms of a non-metal or metalloid to those atoms.", "Electrons between the atoms, as in an electride, count as an atom's unless the density has a maximum there."], "structure": {"cell": {"a": 3.063, "b": 9.874, "c": 10.325}, "sites": [["V", "4a", 0, 0, 0], ["V", "4c", 0, 0.4131, 0.25], ["V", "8f", 0, 0.2595, 0.6059], ["Ge", "4c", 0, 0.1069, 0.25], ["C", "8f", 0, 0.3648, 0.0601]], "relaxed_in": "r²SCAN", "starting_structure": "a calculated one from the Alexandria database"}, "values": {"mean_charges_e": {"V": 1.19, "Ge": -1.2, "C": -1.79}, "charges_of_unlike_sites_e": {"V1": 1.4, "V2": 1.0, "V3": 1.19}, "mean_basin_volumes_Å3": {"V": 9.3, "Ge": 18.6, "C": 11.1}}, "ground_state": {"method": "r²SCAN", "program": "our DFT code", "energy_above_hull_meV_per_atom": 35, "magnetic_order": "none"}, "run_times": {"this_property": ["Our DFT code, r²SCAN single point with Bader charges (14 atoms, 576 k-points): 16 s on 16 vCPUs (AMD EPYC)."]}}